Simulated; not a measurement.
{"property": "capture of carriers at a defect's level", "host": "4H-SiC", "formula": "SiC", "space_group": "P6_3mc", "defect": "vanadium (V, which isn't a vacancy) on a site of Si next to an interstitial C", "symbol": "V_Si–C_i", "level": "(0/-1)", "lies_on": "the quasi-cubic site of Si", "method": "Every value is calculated by DFT, and not measured, in our plane-wave PAW DFT code. Each is under its method's name: the screened hybrid HSE06; DD-r²SCAN, which is r²SCAN with a share of 1/ε∞ = 0.151 of unscreened exact exchange; the middle-range hybrid HISS; or plain r²SCAN, whose gap is too narrow. The cell has 160 sites, on r²SCAN's lattice, with a shifted 2×2×2 k-mesh and smooth cutoffs centred on 390 eV (HSE06, DD-r²SCAN, HISS and r²SCAN). Each charge's start came from a search of many sites, shapes and spins in r²SCAN and HSE06, on an earlier build. HSE06 relaxed those starts. To find two states that a downhill path joins, one charge's structure is then given the other charge and relaxed. Each method relaxed both states at those spins, and followed each along the line through the minima, with closed shells kept unpolarised. Lower electronic states were searched for at both minima's structures, and not at the other points. The points take a looser SCF tolerance than the default, which moved a test's energy by under 0.2 meV. Where the carrier leaves its orbital on the defect, the difference of the two curves is extended as a straight line. Levels have Kumagai and Oba's correction (Phys. Rev. B 89, 195205), and count from that method's own band edges. The ions beyond the cell are added, as a second vibration that a point charge displaces, to the relaxation energies, Huang–Rhys factors, light, barriers and cross-sections. Cross-sections follow Alkauskas, Yan and Van de Walle (Phys. Rev. B 90, 075202), on each method's anharmonic curves. All take HSE06's electron–phonon coupling with the bands within 26 meV of the edge, uncorrected for the cell's charge, and a point charge's Sommerfeld factor at HSE06's harmonic mean mass. That analysis is by our own code. There is no spin–orbit coupling, dispersion term, vibrational entropy or narrowing of the gap by vibrations.", "lab_check": {"result": "This kind missed most of the marks that were set before it was compared with measurements. Only its levels passed. The figures are HSE06's, mostly for Si, Ge and GaN, and no gate oxide or silicon nitride was checked.", "levels": "Passed in HSE06 and DD-r²SCAN, and missed in the other two. 55 of 57 were found, and missed by 0.13 eV on average (10% of the gap), and by up to 0.67. DD-r²SCAN's missed by 0.13, HISS's by 0.18 and r²SCAN's by 0.28. Differences within a host missed by 0.14 eV, which is 90% of their mean size, though those over 0.2 eV had the right sign in 93% of pairs. The only three in oxides (Ga₂O₃ and ZnO) were all about 0.4 eV too shallow (34 to 71% of their depth). HSE06's gaps of GaN and AlN are 8% too narrow, and the other hybrids' 5 to 16% too wide. Oxides' gaps may be further off.", "relaxation_energies": "Missed. 20 were too large by 0.17 eV on average (53% of the measured mean), as an offset and not a factor, and the other hybrids' were larger still. In GaN about 0.07 eV of that comes from how the measured ones are defined. Changes within a host were good to 28%, and those over 0.1 eV had the right sign in 96% of pairs. Ten phonon energies were 37% too low, largely as they leave out the ions beyond the cell.", "light": "Missed. All 16 energies were too low, by 0.45 eV on average (17%; DD-r²SCAN's missed by 12% and HISS's by 11%) and by up to 1.3 in ZnO, though changes over 0.2 eV within a host all had the right sign. Ten widths in GaN were within 11% on average, but their order was unreliable.", "cross_sections": "Missed badly. 30 of 44 got a value. The 16 that release under three times their relaxation energy were off by a median factor of 10, and by up to 10⁵. The other 14 were off by a median factor of about 6,000, and by up to 10¹⁰ or more, nearly all too low, as were all 7 at attractive centres.", "barriers": "Missed. The cross-sections' own had a value for only 11, which missed by 0.02 eV on average, or as much as their size. Of the 16 classical barriers on the curves, 8 were under 0.1 eV, and the rest were 0.12 to 2.3 eV. So a high barrier or a small cross-section here doesn't show that the real capture is slow."}, "known_error": "A random sample, of 69 levels of 25 defects, was repeated in HSE06 in a cell about twice as large, at one k-point. In gaps over 2 eV the levels moved by 0.3% of the gap on average, the relaxation energies by 1.5% of their mean and the barriers by 5% of theirs. In narrower gaps those were 1.3%, 7% and 27%, the last mostly in a few cases. Cross-sections typically moved under twofold, but at worst by over 10⁵ (in Ge). By the later, fuller set of those repeats, about one in nine distances between the minima, and one in seven Huang–Rhys factors, moved by 10% or more. Searching 26 crossings in all coordinates changed their barriers by about 20% of their mean, and lowered 5 by over 0.1 eV. In a small cell, VASP's HSE06 repeated 172 sums of the two relaxation energies to 0.3% of their mean in the wider gaps, and to 0.5% in the narrower. In one more it ended in another electronic state, and was 55% higher. A barrier that rests on an extended curve is rough. Searching 61 defects again, with three times the random moves, found a lower state at 7 of their 183 stable charges (4%).", "definitions": "Q is the mass-weighted distance along the straight line from the higher charge's minimum (x = 0) to the lower's (x = 1). A charge's relaxation energy is its energy at the other's structure above its own minimum. Its phonon energy is from the cell's curvature along Q about that minimum, and its Huang–Rhys factor counts the phonons in its relaxation. A barrier on the curves is the least classical energy at which the two states meet, with the carrier at its band's edge. Tunnelling or a crossing off the line can make a real activation energy far lower, and a repulsive centre's field adds to it. Marcus's is (released − λ)²/4λ, for the mean relaxation energy λ, where the two are within twofold. A capture is inverted if it releases more than the final charge's relaxation energy. Light's energies are vertical ones, between the level and that band's edge. They're given where they lie in the gap and both charges keep the carrier on the defect, and don't show that it glows. A width is at half height, for a Gaussian. It takes one vibration along the line for all those in the cell, and so is narrower than they would give wherever soft and stiff ones both take part. A cross-section is for direct capture by many phonons alone, into one final structure, and is the coefficient over √(3kT/m), with the density-of-states mass. It leaves out capture through excited or hydrogen-like states, other vibrations, Auger capture and light, so a real one can be far larger. The carrier is taken to be in its band, though many oxides trap holes by themselves. A host's atom between the sites, with an empty site beside it, has sometimes just swung aside by about 1 Å, with its bonds whole. A small v is a vacancy.", "notes_with_values_in_HSE06_unless_they_name_another_method": ["Some of these results are doubtful; see the notes after them."], "band_gap_eV": {"HSE06": 3.14, "DD-r²SCAN": 3.5, "HISS": 3.68, "r²SCAN": 2.61}, "level_above_valence_band_eV": {"HSE06": 1.81, "DD-r²SCAN": 1.97, "HISS": 2.08, "r²SCAN": 1.48}, "distance_between_the_minima_u½Å": {"HSE06": 1.06, "DD-r²SCAN": 1.03, "HISS": 1.08, "r²SCAN": 1.01}, "longest_move_of_an_atom_Å": {"HSE06": 0.12, "DD-r²SCAN": 0.12, "HISS": 0.12, "r²SCAN": 0.12}, "part_of_each_relaxation_energy_from_ions_beyond_the_cell_eV": 0.09, "states": [{"charge": 0, "net_spin_μB": 1, "structure_in_HSE06": "One V lies 0.74 Å from a 4-fold site of Si, with 5 C at 1.67 to 2.36 Å and 1 Si at 2.62 Å. One C lies 0.94 Å from a 4-fold site of Si, with 1 C at 1.35 Å and 1 V at 1.67 Å. Those two atoms are 1.67 Å apart.", "relaxation_energy_eV": {"HSE06": 0.49, "DD-r²SCAN": 0.49, "HISS": 0.55, "r²SCAN": 0.44}, "phonon_energy_meV": {"HSE06": 55, "DD-r²SCAN": 57, "HISS": 56, "r²SCAN": 55}, "Huang_Rhys_factor": {"HSE06": 8.0, "DD-r²SCAN": 7.8, "HISS": 8.8, "r²SCAN": 7.2}}, {"charge": -1, "net_spin_μB": 0, "structure_in_HSE06": "One V lies 0.64 Å from a 4-fold site of Si, with 5 C at 1.61 to 2.48 Å. One C lies 0.92 Å from a 4-fold site of C, with 1 C at 1.39 Å and 1 V at 1.61 Å. Those two atoms are 1.61 Å apart.", "relaxation_energy_eV": {"HSE06": 0.51, "DD-r²SCAN": 0.51, "HISS": 0.58, "r²SCAN": 0.45}, "phonon_energy_meV": {"HSE06": 56, "DD-r²SCAN": 58, "HISS": 61, "r²SCAN": 56}, "Huang_Rhys_factor": {"HSE06": 8.1, "DD-r²SCAN": 7.9, "HISS": 8.9, "r²SCAN": 7.3}}], "electron_capture": {"reaction": "V_Si–C_i(0) + e⁻ → V_Si–C_i(-1)", "centre": "neutral", "energy_released_eV": {"HSE06": 1.33, "DD-r²SCAN": 1.53, "HISS": 1.6, "r²SCAN": 1.13}, "Marcus's_barrier_eV": {"HSE06": 0.35, "DD-r²SCAN": 0.53, "HISS": 0.47, "r²SCAN": 0.26}, "emitted_light_eV": {"HSE06": 0.82, "DD-r²SCAN": 1.02, "HISS": 1.02, "r²SCAN": 0.68}, "its_width_at_0_K_eV": {"HSE06": 0.43, "DD-r²SCAN": 0.44, "HISS": 0.48, "r²SCAN": 0.41}, "absorbed_light_that_frees_the_carrier_eV": {"HSE06": 1.82, "DD-r²SCAN": 2.02, "HISS": 2.15, "r²SCAN": 1.57}, "direct_multiphonon_cross_section_at_300_K_cm²": {"HSE06": 1.1e-17, "DD-r²SCAN": 1e-18, "HISS": 3.7e-18, "r²SCAN": 3.5e-17}, "its_range_among_the_hybrids_in_decades": 1.0, "in_HSE06": {"coupling_eV_per_u½Å": 0.097, "coupling_taken_at": "V_Si–C_i(0)", "Sommerfeld_factor_at_300_K": 1.0, "coefficient_at_300_K_cm³_per_s": 2.1e-10, "cross_section_cm²": {"150 K": 8.1e-18, "450 K": 2.1e-17}, "its_activation_energy_near_300_K_eV": 0.03}}, "hole_capture": {"reaction": "V_Si–C_i(-1) + h⁺ → V_Si–C_i(0)", "centre": "attractive", "energy_released_eV": {"HSE06": 1.81, "DD-r²SCAN": 1.97, "HISS": 2.08, "r²SCAN": 1.48}, "barrier_rests_on_an_extended_curve_in": "HSE06, DD-r²SCAN, HISS and r²SCAN", "Marcus's_barrier_eV": {"HSE06": 0.87, "DD-r²SCAN": 1.09, "HISS": 1.02, "r²SCAN": 0.59}, "emitted_light_eV": {"HSE06": 1.32, "DD-r²SCAN": 1.48, "HISS": 1.53, "r²SCAN": 1.03}, "absorbed_light_that_frees_the_carrier_eV": {"HSE06": 2.32, "DD-r²SCAN": 2.48, "HISS": 2.66, "r²SCAN": 1.93}, "doubts_on_the_cross_section": "In HSE06 the capture releases over three times its relaxation energy, where one vibration gives far too little, and other routes usually take over. An attractive centre often captures much faster through its hydrogen-like states.", "direct_multiphonon_cross_section_at_300_K_cm²": {"HSE06": 1.1e-19, "DD-r²SCAN": 8.4e-21, "HISS": 1e-20, "r²SCAN": 5.2e-18}, "its_range_among_the_hybrids_in_decades": 1.1, "in_HSE06": {"coupling_eV_per_u½Å": 0.025, "coupling_taken_at": "V_Si–C_i(0)", "Sommerfeld_factor_at_300_K": 13.0, "coefficient_at_300_K_cm³_per_s": 1e-12, "cross_section_cm²": {"150 K": 9e-20, "450 K": 2.7e-19}, "its_activation_energy_near_300_K_eV": 0.04}}, "agreement_between_methods": {"the_level_lies": {"in the gap's upper half": "HSE06, DD-r²SCAN, HISS and r²SCAN"}, "the_lower_barrier_on_the_curves_is": {"the electron's": "HSE06, DD-r²SCAN, HISS and r²SCAN"}, "the_electron's_capture_is": {"inverted": "HSE06, DD-r²SCAN, HISS and r²SCAN"}, "the_hole's_capture_is": {"inverted": "HSE06, DD-r²SCAN, HISS and r²SCAN"}, "range_of_λ_among_the_hybrids_as_percent_of_its_mean": 13}, "atoms_in_HSE06": {"orbital_that_takes_the_carrier": "By Löwdin's projections at x = 0.5 and one k-point, which can make like atoms differ, it has 39% on V1 (mostly d), 24% on C1 (mostly p), 7% on C3 (mostly p) and 6% on C2 (mostly p), and 2% on the half of the atoms that is furthest from the defect.", "bonds_and_near_distances_that_change_most_Å_from_0_to_-1": ["C6–V1 2.365 → 2.483", "Si2–V1 2.625 → 2.706", "V1–C1 1.672 → 1.610", "Si1–C2 1.888 → 1.841", "Si2–C3 1.854 → 1.810", "C3–V1 1.969 → 2.006"], "columns": "atom | place at x = 0, in Å from the defect's middle | move to x = 1, in Å | moments at x = 0 and 1, in μB | Bader charges likewise", "nearest_atoms": ["C1 | -0.04 0.03 0.83 | 0.09 -0.07 0.04 | 0.15 0.00 | -0.58 -0.71", "V1 | 0.04 -0.03 -0.83 | 0.02 -0.02 0.09 | 0.50 0.00 | 1.54 1.49", "C2 | 0.03 -0.03 2.19 | 0.02 -0.02 0.07 | 0.04 0.00 | -1.92 -2.11", "C3 | -1.68 0.94 -0.84 | -0.01 0.01 -0.05 | 0.07 0.00 | -2.56 -2.69", "C4 | 1.78 0.93 -0.86 | 0.01 0.02 -0.02 | 0.02 0.00 | -2.62 -2.69", "C5 | 0.07 -2.02 -0.87 | -0.01 -0.02 -0.02 | 0.01 0.00 | -2.63 -2.69", "C6 | 0.06 -0.05 -3.20 | 0.00 0.00 -0.03 | 0.01 0.00 | -2.79 -2.81", "Si1 | 1.64 -0.96 2.51 | -0.01 0.01 0.02 | 0.02 0.00 | 2.86 2.87", "Si2 | -1.57 0.89 -2.69 | 0.01 0.00 -0.01 | 0.03 0.00 | 2.85 2.87"]}, "curves_in_HSE06": {"columns": "x | Q in u½Å | the cell's energy in eV above its own minimum, of V_Si–C_i(0) | of V_Si–C_i(-1). Brackets mark a point that the curve leaves out, as one charge's electrons are changing their state there or before it, and a dash one that wasn't obtained.", "points": ["-2.71 | -2.87 | 2.570 | (4.705)", "-1.92 | -2.04 | 1.374 | 3.266", "-1.23 | -1.30 | 0.587 | 1.980", "-0.59 | -0.62 | 0.137 | 1.030", "0.00 | 0.00 | 0.000 | 0.417", "0.25 | 0.26 | 0.025 | 0.236", "0.50 | 0.53 | 0.102 | 0.106", "0.75 | 0.79 | 0.230 | 0.026", "1.00 | 1.06 | (0.400) | 0.000", "1.57 | 1.67 | (0.881) | 0.142", "2.18 | 2.31 | (1.704) | 0.600", "2.81 | 2.97 | (2.868) | 1.396", "3.47 | 3.68 | – | 2.591"]}, "host_crystal": {"primitive_cell_Å": ["3.0779 0.0000 0.0000", "-1.5390 2.6655 0.0000", "0.0000 0.0000 10.0772"], "supercell_matrix": [[0, 4, 0], [2, -1, -1], [-5, -2, 0]], "nearest_image_Å": 12.3, "means_over_directions_in_r²SCAN": {"optical_permittivity": 6.64, "static_permittivity": 10.0, "mean_longitudinal_optical_phonon_meV": 121}, "masses_of_one_band_and_valley_in_HSE06": {"electron": {"density_of_states": 0.35, "harmonic_mean": 0.34}, "hole": {"density_of_states": 1.6, "harmonic_mean": 0.68}}}, "notes_on_the_results": {"notes_with_values_in_HSE06_unless_they_name_another_method": ["This V_Si–C_i(0) lies 0.20 eV above the lowest that was found at that charge, and so is metastable. The level between the two charges' lowest states is at 2.01 eV from the valence band's edge.", "In HSE06, DD-r²SCAN, HISS and r²SCAN the carrier changes its orbital on the defect between the minima. The curves keep to one orbital, so barriers beyond that change are less sure."]}, "run_times": ["HSE06 relaxation and search for lower electronic states in our DFT code, 4 runs (161 atoms): 29 to 35 s each on one H100.", "HSE06 in our DFT code: both charges' relaxations, the points of both curves, and the searches for lower electronic states (161 atoms): 297 s on one H100.", "HSE06 relaxation of the perfect supercell, and band edges in the primitive cell, in our DFT code (160 atoms): 12 s on one H200.", "HSE06 electron–phonon couplings with the band edges in our DFT code (161 atoms): 133 s on one H100.", "DD-r²SCAN in our DFT code: both charges' relaxations, the points of both curves, and the searches for lower electronic states (161 atoms): 286 s on one H100.", "DD-r²SCAN relaxation of the perfect supercell, and band edges in the primitive cell, in our DFT code (160 atoms): 15 s on one H100.", "HISS in our DFT code: both charges' relaxations, the points of both curves, and the searches for lower electronic states (161 atoms): 426 s on one H100.", "HISS relaxation of the perfect supercell, and band edges in the primitive cell, in our DFT code (160 atoms): 33 s on one H200.", "r²SCAN in our DFT code: both charges' relaxations, the points of both curves, and the searches for lower electronic states (161 atoms): 1,152 s on 32 vCPUs (Intel Xeon 6975P-C).", "r²SCAN relaxation of the perfect supercell, and band edges in the primitive cell, in our DFT code (160 atoms): 17 s on 32 vCPUs (AMD EPYC)."]}